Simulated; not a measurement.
{"formula": "CuRhGeS4", "space_group": "Imma", "property": "spin–orbit splittings at the band edges", "method": {"name": "r²SCAN with spin–orbit coupling", "program": "dft", "known_error": "In our tests on 11 semiconductors with no atom heavier than tellurium, r²SCAN's split-off energies were typically 5% under the measured ones (in Carrier and Wei, arXiv:cond-mat/0403409), while its gaps are usually too narrow, and its spin splittings have had only one test against measurement (Sakano et al., arXiv:1205.3005)."}, "notes": ["The bands, and so the gap, were made self-consistent with spin–orbit coupling, with no atom moved.", "The crystal has an inversion, which with time reversal keeps every level twofold, so no band's spins are split.", "Coordinates of k are in the reciprocal axes of the conventional cell.", "The remaining notes are on the crystal's structure and ground state.", "r²SCAN puts Cu's and Ag's filled d levels too high, so such a compound's gap is typically 0.6 to 1.1 eV too narrow, and can close."], "values": {"r²SCAN_gap_without_the_coupling_eV": 0.66, "r²SCAN_gap_with_the_coupling_eV": 0.66, "valence_top_at": "near k = (0, 0, 0.29)", "conduction_bottom_at": "Γ", "valence_spin_splitting_meV": 0, "valence_spin_splitting_coefficient_α_eV_Å": 0, "conduction_spin_splitting_meV": 0, "conduction_spin_splitting_coefficient_α_eV_Å": 0}, "structure": {"cell": {"a": 6.99, "b": 7.059, "c": 9.795}, "sites": [["Cu", "4e", 0, 0.25, 0.6199], ["Rh", "4a", 0, 0, 0], ["Ge", "4c", 0.25, 0.25, 0.25], ["S", "8h", 0, 0.0109, 0.2413], ["S", "8i", 0.2271, 0.25, 0.0079]], "relaxed_in": "r²SCAN", "starting_structure": "a calculated one from the Alexandria database"}, "ground_state": {"method": "r²SCAN", "program": "dft", "energy_above_hull_meV_per_atom": 0, "magnetic_order": "none"}, "notes_on_the_results": {"notes": ["Without the coupling, neither edge is a threefold level that lies clear of the other bands, so no split-off energy is given."]}, "run_times": {"this_property": ["r²SCAN+SOC single point with band energies (14 atoms, 4×4×4 k-mesh, with a search for the band edges over many further k-points): 10 s on 16 vCPUs (AMD EPYC)."]}}